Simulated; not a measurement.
{"fragment": "cyclo[CH(SiI2)CHCHCHCH]", "formula": "SiC5H5I2", "face": "ZrSi₂(021)", "about": "Part of a network of reactions for the thermal atomic layer deposition of ZrSi2 on itself. The slab was cut from the crystal at rev-vdW-DF2's lattice (a = 3.698, b = 14.789, c = 3.674 Å), and is 8.9 Å thick, with its lowest 56% of atoms held and Si outermost. In rev-vdW-DF2 it had the lowest surface energy, by only 2.8%, of 36 endings of 9 low-index faces that aren't polar, each in its smallest cell, at chemical potentials midway between those of the film's equilibria with its two neighbouring solids. In rev-vdW-DF2's tests of this slab with Cl, CO and an adatom, a finer k-mesh than the energies' moved an energy of adsorption by up to 0.02 eV (1.3%), a wider cell (where the site was the same) by 0.03 eV (2.3%), and more held layers by 0.10 eV (7.1%), where the percentages are of those energies' mean size. By rev-vdW-DF2's static energies this ending would take up more Si even at the film's Si-poor limit, so a lone fragment here binds to a face that would probably be partly covered.", "method": "Plane-wave PAW DFT. rev-vdW-DF2 made the structures and vibrations, from starts that learned potentials proposed, and r²SCAN+rVV10, optB88-vdW and RPBE are single points on those structures. optB88-vdW is close kin to rev-vdW-DF2, so their agreement shows little, and RPBE has no dispersion, so it binds large fragments too weakly. A star marks what is adsorbed. Each fragment is alone in its cell on a clean face, where a film that grows is crowded and rough. Energies are electronic, with no zero-point energy unless they say so. The slab is Zr18Si36, with its lowest 30 atoms held, in a cell of 0.92 nm² by 27.5 Å, with a dipole correction. Its k-mesh is 2×2 shifted for structures and 3×3 for energies, which are extrapolated from a Gaussian smearing of 0.2 eV. Each energy had a search for lower electronic states. rev-vdW-DF2's also tested for a magnet, and the other methods have spin only where it found one. Free molecules and solids were relaxed in rev-vdW-DF2 too, in cells and meshes of their own, and each method has one cutoff for them and the slab. Atoms count as bonded within 1.22 times the sum of their covalent radii plus 0.1 Å, and hollows of different stacking aren't told apart. Wavenumbers are with the slab held still, so by the reduced mass the stretch of a bond to one of its atoms is too low, by up to about half where that atom is much the lighter.", "search": "The learned potential PET-MAD relaxed 112 starts, which were made by docking it at random sites. It then tried 96 changes to the lowest. Another learned potential relaxed 144 more starts. DFT relaxed 5 of the proposed structures.", "known_errors": ["Against 9 binding energies of H, O and small molecules on Ru, Rh and Ir, derived from measurements, the mean absolute error was 0.33 eV (29% of the mean size) in rev-vdW-DF2, 0.49 (43%) in r²SCAN+rVV10, 0.33 (29%) in optB88-vdW and 0.29 (25%) in RPBE. In rev-vdW-DF2, all of them were too strong. RPBE's error is mostly that of NH₃ and two alkanes, which it binds too weakly or not at all. In rev-vdW-DF2, 7 differences between them of over 0.2 eV (0.61 on average) were 25% off, and 100% had the right sign. So rev-vdW-DF2 missed our pass mark (0.2 eV and 25%, with differences under 50% off and 85% right in sign). Trends between faces are barely tested. No measured case had a halogen, a precursor or a large ligand, or was on Mo or a compound.", "A random 75 early fragments were searched again, about three times as hard and from another seed. In rev-vdW-DF2 that found a state over 0.1 eV lower (3% of a mean formation energy) in 6 of them, by at most 0.8 eV. The larger ones among them had had about 50 to 65 starts on PET-MAD, where later ones have 112."], "first_starts_that_became_something_else_on_PET-MAD": {"cyclo[CH(SiI)CHCHCHCH]* + I*": 37, "cyclo[CH(Si)CHCHCHCH]* + 2 I*": 1, "cyclo[CCH(SiI)CHCHCH]* + H* + I*": 1, "[I][Si]([I])[CH]1[CH][CH]2[CH][CH]21*": 1, "others": 2}, "formation_energy_eV": {"reaction": "2 HI(g) + SiH4(g) + 5 CH4(g) → cyclo[CH(SiI2)CHCHCHCH]* + 10.5 H2(g)", "rev-vdW-DF2": 2.9, "r²SCAN+rVV10": 3.6, "optB88-vdW": 2.9, "RPBE": 5.76, "range": "2.86 eV, 75% of their mean size (0.70 eV without RPBE)", "signs": "agree"}, "in_rev-vdW-DF2": {"bonded": "I to 1 Zr; Si to 1 Si; C to 1 Si; C to 1 Zr (×3)", "bonds_to_the_slab_Å": {"I1–Zr(s)": [3.28], "Si2–Si(s)": [2.29], "C6–Si(s)": [1.96], "C8–Zr(s)": [2.88], "C10–Zr(s)": [2.64], "C12–Zr(s)": [2.8]}, "own_bonds_Å": {"I1–Si2": 2.55, "Si2–I3": 2.51, "Si2–C4": 1.91, "C4–C6": 1.55, "C6–C8": 1.5, "C8–C10": 1.39, "C4–C12": 1.51, "C10–C12": 1.41}, "bader_charge_e": -1.22, "bader_charges_e": {"I1": -0.47, "Si2": 1.14, "I3": -0.48, "C4": -0.64, "C6": -0.55, "C8": -0.14, "C10": -0.13, "C12": -0.18}, "work_function_eV": {"clean": 4.95, "with_it": 4.42}, "d_band_centre_of_the_bonded_atoms_when_clean_eV": 1.31, "largest_move_of_a_slab_atom_Å": 0.3, "poses_and_their_eV_above_it_on_the_structures_mesh": [["I to 1 Zr; Si to 1 Si; C to 1 Si; C to 1 Zr (×3)", 0.0], ["Si to 1 Si; I to 1 Zr; C to 1 Si (×2)", 0.02], ["I to 1 Zr (×2); Si to 1 Si", 0.04], ["I to 1 Zr; Si to 1 Si; C to 1 Zr; C to 1 Si", 0.08]], "structure_Å": "I1 0.00 0.00 2.16; Si2 2.47 0.17 1.52; I3 3.78 -1.23 3.15; C4 2.87 1.98 1.97; H5 3.02 1.90 3.08; C6 4.13 2.68 1.40; H7 5.06 2.40 1.91; C8 3.78 4.13 1.50; H9 4.51 4.94 1.48; C10 2.42 4.27 1.77; H11 1.92 5.21 2.01; C12 1.79 3.01 1.76; H13 0.79 2.85 2.17; Zr(s) -0.03 0.93 -0.99; Si(s) 2.38 -0.61 -0.63; Si(s) 4.43 2.39 -0.51; Zr(s) 2.08 4.03 -0.83"}, "doubts": ["Some of these results are doubtful; see the notes after them."], "notes_on_the_results": {"doubts": ["In DFT 1 of its 5 starts didn't stay whole, and the lowest of those became cyclo[CH(SiI)CHCHCHCH]* + I*, so this minimum may be a high and short-lived one, whose energy is no guide to how strongly the face binds it."]}, "run_times": ["a search for a fragment's poses with the learned potential PET-MAD (67 atoms): 502 s on 16 vCPUs (AMD EPYC).", "relaxations with a learned potential, and not DFT (67 atoms): 40 s on one shared H100.", "rev-vdW-DF2 relaxation of a slab, 6 runs (54 to 67 atoms): 18 to 173 s each on 16 vCPUs (AMD EPYC, Intel Xeon).", "rev-vdW-DF2 single point on a slab, with a search for lower electronic states, 4 runs (54 to 67 atoms): 10 to 399 s each on 16 vCPUs (AMD EPYC, Intel Xeon).", "r²SCAN+rVV10 single point on a slab, with a search for lower electronic states, 2 runs (54 to 67 atoms): 137 to 227 s each on 16 vCPUs (Intel Xeon).", "optB88-vdW single point on a slab, with a search for lower electronic states, 2 runs (54 to 67 atoms): 37 to 75 s each on 16 vCPUs (AMD EPYC, Intel Xeon).", "RPBE single point on a slab, with a search for lower electronic states, 2 runs (54 to 67 atoms): 42 to 55 s each on 16 vCPUs (Intel Xeon).", "rev-vdW-DF2 force constants of an adsorbate by finite differences in the DFT code, 3 runs (67 atoms): 304 to 453 s each on 16 vCPUs (AMD EPYC, Intel Xeon)."]}